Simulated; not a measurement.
{"formula": "Ga3Al4", "space_group": "Immm", "property": "plasma frequency and Fermi velocity", "method": {"name": "r²SCAN", "program": "The DFT code and BoltzTraP2 26.3.1", "known_error": "In our tests on 28 metals, its plasma frequencies missed the measured ones by 13% in the median and were mostly too high, most of all in the magnets Fe and FeSn, at 1.7 and 2.6 times the measured."}, "notes": ["BoltzTraP2 interpolated the bands from 2452 irreducible k-points. The sums over the Fermi surface are at 300 K, without spin–orbit coupling. The plasma frequency is Drude's, unscreened. All electrons are taken to have one mean free path λ, which isn't calculated. Correlations that make electrons heavier are left out."], "values": {"plasma_frequency_eV": 11.46, "rms_fermi_velocity_1e5_m_per_s": 15.0, "resistivity_times_mean_free_path_1e-16_ohm_m2": 5.88, "lowest_plasma_frequency_eV": 11.35, "highest_plasma_frequency_eV": 11.52, "resistivity_times_mean_free_path_along_best_axis_1e-16_ohm_m2": 5.72, "resistivity_times_mean_free_path_along_worst_axis_1e-16_ohm_m2": 6.0}, "structure": {"cell": {"a": 2.882, "b": 3.952, "c": 20.187}, "sites": [["Ga", "2a", 0, 0, 0], ["Ga", "4i", 0, 0, 0.1437], ["Al", "4i", 0, 0, 0.2852], ["Al", "4i", 0, 0, 0.4282]], "relaxed_in": "r²SCAN", "starting_structure": "a calculated one from the Alexandria database"}, "ground_state": {"method": "r²SCAN", "program": "dft", "energy_above_hull_meV_per_atom": 83, "magnetic_order": "none"}, "notes_on_the_results": {"notes": ["The plasma frequency is 11.52 eV along c, 11.50 along b and 11.35 along a, with a root mean square of 11.46. On their own k-mesh, these sums have 0.36 states per eV and atom at the Fermi level.", "The resistivity times λ is 5.72 × 10⁻¹⁶ Ω m² along b, 5.94 along a and 6.00 along c, with a harmonic mean of 5.88."]}, "run_times": {"this_property": ["r²SCAN single point with band energies (7 atoms, 392 k-points, bands at 130 k-points): 11 s on 4 vCPUs (AMD EPYC).", "r²SCAN single point with band energies, 6 runs (7 atoms, 392 k-points): from 7 s (bands at 346 k-points) to 19 s (bands at 2,452 k-points) on 16 vCPUs (AMD EPYC), summing to 61 s.", "BoltzTraP2, band interpolation and Boltzmann transport, 4 runs (7 atoms): from 13 s (8 bands, 130 irreducible k-points) to 46 s (9 bands, 2,452 irreducible k-points) on 4 vCPUs (AMD EPYC), summing to 93 s.", "Together these used 23 vCPU-minutes."]}}